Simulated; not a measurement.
{"formula": "MgSc6Se8", "space_group": "Fm-3m", "property": "relaxed structure and formation energy", "method": {"name": "r²SCAN", "program": "dft", "known_error": "On compounds other than oxides and halides in our tests, it missed measured formation enthalpies by 0.06 eV per atom and volumes by 1.6% on average. Its competing phases and elements may have used any of our builds. Put on one zero, their energies agreed within 0.13 meV per atom in nine of ten, but about one magnetic run in fifty ended in another state."}, "notes": ["A learned potential took the relaxation's first steps, and DFT finished it. No distortion of lower symmetry was looked for, except any that an order of spins or orbitals brings, so the crystal may be unstable against one.", "The hull is built from a list of measured and predicted phases of these elements, in the same method. Most of those were relaxed by a learned potential and then loosely by DFT, which in a few left the potential's cell as it was.", "In our tests the cohesive energies of 22 transition metals missed by 0.4 eV per atom on average, and a compound carries its elements' errors in proportion.", "The states at the Fermi level are averaged over about 0.1 eV.", "A label such as Se1 counts that element's sites, in the structure's order.", "Our list of phases has no other structure of this formula, so none was compared."], "structure": {"cell": {"a": 10.884}, "sites": [["Mg", "4a", 0, 0, 0], ["Sc", "24d", 0, 0.25, 0.25], ["Se", "8c", 0.25, 0.25, 0.25], ["Se", "24e", 0.2494, 0, 0]], "relaxed_in": "r²SCAN", "before_relaxation": {"source": "a calculated one from the Alexandria database", "space_group": "Fm-3m", "cell": {"a": 10.917}, "sites": [["Mg", "4a", 0, 0, 0], ["Sc", "24d", 0, 0.25, 0.25], ["Se", "8c", 0.25, 0.25, 0.25], ["Se", "24e", 0.2504, 0, 0]]}}, "values": {"formation_energy_eV_per_atom": -1.84, "energy_above_hull_meV_per_atom": 26, "cohesive_energy_eV_per_atom": 4.91, "band_gap_eV": 0.0, "states_at_fermi_level_per_eV_per_atom": 0.34, "unenhanced_sommerfeld_coefficient_mJ_per_K2_per_mol_of_atoms": 0.79, "density_g_per_cm3": 4.77, "volume_Å3_per_atom": 21.49, "magnetic_order": "none", "dimensions_of_bonding": 3, "is_polar": false, "nearest_neighbours_Å": {"Mg–Se": 2.71, "Sc–Se": 2.72}, "neighbours": {"Mg": "6 Se at 2.71 Å [MgSe₆ octahedron]", "Sc": "6 Se at 2.72 Å [ScSe₆ octahedron]", "Se1": "6 Sc at 2.72 Å", "Se2": "1 Mg at 2.71 Å and 4 Sc at 2.72 Å"}, "shortest_distances_of_other_pairs_Å": {"Mg–Sc": 3.85, "Sc–Sc": 3.85}, "lowest_mixture_of_other_formulas": [{"formula": "Sc5Se6", "space_group": "C2/m", "share_of_atoms": 0.88, "formation_energy_eV_per_atom": -1.941, "structure_is_from": "Alexandria"}, {"formula": "MgSe", "space_group": "P6_3mc", "share_of_atoms": 0.107, "formation_energy_eV_per_atom": -1.473, "structure_is_from": "the Materials Project"}, {"formula": "Mg", "share_of_atoms": 0.013}], "energy_above_that_mixture_meV_per_atom": 26}, "notes_on_the_results": {"notes": ["Through its 6 Se, Mg shares edges with 12 Sc. Through its 6 Se, Sc shares edges with 2 Mg and 8 Sc, and corners with 6 Sc (Sc–Se–Sc 180°).", "The formation energy is relative to hcp Mg, hcp Sc (ferromagnetic in r²SCAN, unlike the real metal; the moments lower that metal by about 40 meV per Sc atom) and trigonal Se.", "The MgSe in the mixture lies 11 meV per atom below a measured form, which is in space group Fm-3m (COD 9008673).", "No lower state came from starting with parallel spins. The first, coarse run had moments, which died in the relaxation."]}, "run_times": {"relaxation_and_ground_state": ["The learned potential PET-MAD, first guess at the structure, which DFT may not use (15 atoms): 24 s on 4 vCPUs (Intel Xeon).", "r²SCAN single point, 5 runs (15 atoms): from 8 s (5×5×5 k-mesh, light settings) to 17 s (7×7×7 k-mesh) on 4 vCPUs (AMD EPYC), summing to 64 s.", "r²SCAN relaxation, 2 runs (15 atoms, 5×5×5 k-mesh, spin-polarised, 4 steps): 10 to 11 s each on 16 vCPUs (AMD EPYC).", "r²SCAN single point with band energies (15 atoms, 5×5×5 k-mesh, bands at 47 k-points): 7 s on 16 vCPUs (AMD EPYC).", "Together these used 13 vCPU-minutes."]}}